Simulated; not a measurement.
{"formula": "Lu2SiO5", "space_group": "C2/c", "property": "point defect", "of": {"defect": "Al on Si's site"}, "method": {"name": "r²SCAN supercell at one k-point, searched from several starting structures in PBEsol, corrected for its size, and set against HSE06's band edges", "program": "VASP 6.6.1, with our DFT code for the band edges and the permittivity, and pydefect 0.10.1 for the correction", "known_error": "Twenty-four acceptors' levels were 0.26 eV from measured ones on average, and mostly too deep; formation energies were 0.5 eV off for Schottky and Frenkel pairs, nearly all in halides, and a like calculation of neutral oxygen vacancies was 0.8 eV off."}, "notes": ["Charges from +1 to −1 were calculated, in a supercell of 96 atoms whose images lie 10.2 Å apart. There, at one mean-value k-point, away from Γ, VASP relaxed ten defect structures with PBEsol, and then, with r²SCAN, the best at each charge that the defect held. A relaxation stops, often at its first step in the second functional, once it is predicted to gain under 4 meV more in the first or 8 meV in the second, and that gain is counted. One that runs out of steps may have up to 50 meV left. The size correction (after Kumagai and Oba) uses a static permittivity of 9.4 to 12.2 by axis.", "Only the nearest neighbours are listed, so longer bonds may be left out.", "The remaining notes are on the crystal's structure and ground state.", "The gap in r²SCAN is typically 20 to 30% too narrow, by our tests."], "caution": "Some of these results are doubtful; see the notes after them.", "structure": {"cell": {"a": 14.256, "b": 6.641, "c": 10.225, "beta": 122.16}, "sites": [["Lu", "8f", 0.0371, 0.2438, 0.4675], ["Lu", "8f", 0.1408, 0.1225, 0.8371], ["Si", "8f", 0.1823, 0.4076, 0.3067], ["O", "8f", 0.0177, 0.0969, 0.8976], ["O", "8f", 0.0889, 0.4918, 0.1367], ["O", "8f", 0.1203, 0.2108, 0.325], ["O", "8f", 0.2018, 0.1502, 0.6769], ["O", "8f", 0.202, 0.4281, 0.9367]], "relaxed_in": "r²SCAN", "starting_structure": "a measured one from the Crystallography Open Database"}, "values": {"stable_charges": null, "transition_levels": null, "formation_energy_with_fermi_level_at_valence_band_top_eV": null, "formation_energy_with_fermi_level_in_mid_gap_eV": null}, "ground_state": {"method": "r²SCAN", "program": "our DFT code", "energy_above_hull_meV_per_atom": 0, "magnetic_order": "none"}, "notes_on_the_results": {"notes": ["The band edges are HSE06's, by our DFT code, 6.3 eV apart. Aligned by the mean electrostatic potential, HSE06's valence-band top lies 0.91 eV below r²SCAN's, and its conduction-band bottom 0.32 eV above r²SCAN's, whose gap is 5.02 eV with the supercell's settings. Unless it is said below, a deep level stays put while those edges move, so its depth changes by that edge's shift.", "The defect's levels aren't settled, since r²SCAN puts Lu's 4f levels so high that they make much of the valence-band top, and would take a hole that belongs elsewhere.", "What follows is what came out all the same, and none of it is settled. As the Fermi level rises through the gap, the defect's charge goes from 0 to −1. (0/−1) lies 1.17 eV above the valence-band top and 5.09 eV below the conduction-band bottom: its hole traps itself on a single O (one with 1 Al and 3 Lu neighbours). That comes from the closed shell's own orbital, counted from the band edge, which avoids the self-interaction that spreads such a carrier. This level moves with that edge, so HSE06's shift is no part of its depth.", "At a charge of −1, it has 4 O at 1.72 to 1.75 Å, where Si had 4 O at 1.62 to 1.64 Å. At a charge of 0 the defect has the trapped hole. 77% of its orbital is on one O. The O's bond to Al, of 1.74 Å, lengthens by 0.06 Å, and its 3 bonds to Lu, of 2.18 to 3.02 Å, lengthen by between 0.14 and 0.17 Å.", "At a charge of +1 it can rearrange, but the best such structure that was found misses being stable by 0.49 eV where it comes nearest: it has 4 O at 1.67 to 1.78 Å, where Si had 4 O at 1.62 to 1.64 Å, and one O atom has moved 1.1 Å off its site, and two O have formed a bond of 1.57 Å.", "Formation energy, not settled: 0.17 eV with the Fermi level in mid-gap (2.13 eV at the valence-band top and −2.96 eV at the conduction-band bottom), under the conditions of growth that favour the defect most, with chemical potentials, counted from the elements at 0 K, of −6.79 eV for Al and −7.46 eV for Si, in equilibrium with O₂ gas at 1000 K and 1 bar, solid Lu₂O₃ from the Materials Project and solid Lu₃Al₅O₁₂ from the Materials Project. Where the energy is below zero, the defect would form until it had moved the Fermi level.", "At a charge of 0 the defect can capture an electron from the conduction-band bottom, which frees 5.09 eV. Its luminescence isn't settled, since its levels aren't, so these numbers are only for information. The atoms then move, by 3.3 amu^½ Å in mass-weighted distance, and give 1.22 eV to phonons, so the emission peaks at 3.87 eV. Of that relaxation, 0.38 eV is the correction for the cell's size, mostly for the ions' polarisation beyond it. The motion and its forces are only those within the cell. By the forces that set off that motion, the phonons' mean energy is 57 meV, and so the Huang–Rhys factor is 21. That makes the band 0.62 eV wide at half its height in the cold, and 0.70 eV at 300 K. The two states' parabolas cross 3.1 eV up, which is the classical barrier to capture without light. Any error in HSE06's gap passes into these energies.", "The remaining notes are on the crystal's structure and ground state.", "An estimate puts this formula's other structure higher. It rests on a stored DFT result in our DFT code's r²SCAN."]}, "run_times": {"this_property": ["Our DFT code, r²SCAN single point (32 atoms, 30 k-points): 24 s on 4 vCPUs (AMD EPYC).", "Our DFT code, HSE06 single point (32 atoms, 16 k-points): 1.9 min on 16 vCPUs (AMD EPYC).", "Our DFT code, r²SCAN single point with band energies (32 atoms, 60 k-points, bands at 4 k-points): 16 s on 16 vCPUs (AMD EPYC).", "Our DFT code, r²SCAN DFPT Γ-point phonons, permittivity and Born charges with their ground state (32 atoms, 30 k-points, further k-points of its own for the field's response): 1.9 min on 16 vCPUs (AMD EPYC).", "pydefect, finite-size charge corrections, 14 runs: 2 to 4 s each on 4 vCPUs (AMD EPYC), summing to 39 s.", "Its runs, timed or not, include those on the perfect crystal, and any on an element, but not those behind its hull of competing phases."]}}